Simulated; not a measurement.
{"title": "The resistivity that dilute S adds to NiSi", "method": "Plane-wave PAW DFT in our DFT code, at 570 eV with a Fermi–Dirac smearing of 0.1 eV. In a small cell of 64 sites, r²SCAN relaxed each defect from one or more shaken starts with no symmetry, and the lowest end was searched for lower electronic and magnetic states in each functional but LAK, which is run without spin, and only where r²SCAN finds no moment. A moment that gains under 0.01 eV is dropped. That form, and up to two within 0.2 eV of it, were then relaxed with their symmetry held in a large cell of 192 sites at the crystal's own lattice, which chose between them. The resistivity is that of a lone defect in the infinite metal, to all orders in the large cell's self-consistent potential (on 3×3×3 k-points), and is averaged over its equivalent sites and orientations. One at.% is one defect for each 100 of the crystal's atoms. Between the sites, a separate search in that small cell began from the host's own relaxed interstitials, with the guest in the place of a neighbouring host atom. Up to five of its lowest new ends were further starts, and were ranked in the large cell too. One is taken if it's lower by about 0.02 eV or more. PBEsol, RPBE and LAK take the same structure, scaled to their own volume of the crystal. It's the cold, dilute limit, with no phonons, clusters or Kondo effect, and with no spin–orbit coupling unless that is named.", "our tests": "In our r²SCAN tests on about ten symmetric defects in six good metals, a denser mesh or a smearing of 0.04 eV changed the resistivity by at most 2%, and a cell of half the size by at most 4% (or 5% for one very weak scatterer). On 28 impurities' places, about twice as many fresh starts of the same kinds found nothing lower by more than about 0.01 eV, but other kinds of start often did. The functionals' spread is no bound on the error. Every guest between the sites also had a separate search, which began with it in a host atom's place. That found a lower form for about one in twelve, all in compounds, and their records give that form or tell of it. About half of all the guests between the sites also had a wider search in VASP, which led to a form lower than ours for about 4% of them, so some of the rest probably have one too. Where H, B, C, N, O, F, P, S, Cl or Ar stands for a host atom, it was also searched from farther off that site. That found a lower form or pair at about one site in five, as their records say. Other guests had that search only in a few roomy hosts. About 600 of the searched sites also had a wider search in VASP, which led to a still lower form or pair at about 4% of them, so some of the rest probably have one too.", "lab check": "This method passed its lab check on elemental metals. The main method differed from the measured residual resistivities of 67 solutes and vacancies, in 12 elemental metals, by 30% on average, where our limit for passing is 35%. The 6 vacancies were off by a factor of 1.6 on average (5 too high), and the 12 solutes in cobalt by a factor of 1.6 on average (11 too low). The worst was a magnetic solute, too low by a factor of 4.9 in r²SCAN, but within a quarter in three other functionals. The main method differed from 6 less certain values, among them Ru's only two, by a factor of 2.3 on average. We found no measurement for Rh, Ir or a compound.", "host": {"formula": "NiSi", "structure": "MnP type", "space group": "Pnma (62)", "a, b and c in r²SCAN, Å": [5.112, 3.343, 5.573]}, "defects": [{"defect": "S begun between the sites, with a host atom displaced", "the added resistivity in the dilute limit, in µΩ·cm per at.%, as a mean over directions": {"r²SCAN": 36.2, "PBEsol": 35.6, "RPBE": 35.8, "LAK": 37.0}, "the methods' range, as % of their mean": 4, "that resistivity along each axis, in r²SCAN": {"a": 31.1, "b": 33.6, "c": 44.0}, "that resistivity from the small cell, in r²SCAN": {"relaxed": 37.0}, "the relaxed defect, in r²SCAN": {"nearest atoms' distances from it, Å (and those of their sites in the perfect crystal)": ["1 Ni at 2.21 (0.64)", "2 Si at 2.22 (1.93)", "1 Ni at 2.26 (2.27)", "1 Si at 2.37 (2.00)", "1 Si at 2.55 (2.51)"], "largest move of a host atom, Å": 1.58, "swelling of the crystal at a fixed number of sites, Å³, from the stress": 20.1, "Bader charge, e": -1.38, "host atoms' median Bader charges, e": {"Ni": -0.53, "Si": 0.53}}, "search": {"starts": 9, "of which ended in this form": 2, "next lowest ends, in r²SCAN": [{"eV higher, in the large cell": -0.01, "nearest atoms": {"Ni": 5, "Si": 1}, "shortest distance, Å": 2.24}, {"eV higher, in the large cell": 0.07, "nearest atoms": {"Ni": 5, "Si": 2}, "shortest distance, Å": 2.2}, {"eV higher, in the small cell": 0.48, "nearest atoms": {"Ni": 3, "Si": 2}, "shortest distance, Å": 2.04}]}, "doubts": ["Some of these results are doubtful; see the notes after them."], "notes_on_the_results": {"doubts": ["A host atom has moved 1.58 Å from its site, so the name says only how the defect began, and the method is less reliable for it.", "Another form lies within 0.04 eV, and may be the real one."]}}, {"defect": "S on the Ni site", "the added resistivity in the dilute limit, in µΩ·cm per at.%, as a mean over directions": {"r²SCAN": 29.2, "PBEsol": 29.0, "RPBE": 29.3, "LAK": 29.6}, "the methods' range, as % of their mean": 2, "that resistivity along each axis, in r²SCAN": {"a": 22.2, "b": 25.7, "c": 39.5}, "that resistivity from the small cell, in r²SCAN": {"relaxed": 29.8, "with the host's atoms left on their sites": 33.5}, "the relaxed defect, in r²SCAN": {"nearest atoms' distances from it, Å (and those of their sites in the perfect crystal)": ["2 Si at 2.20 (1.94)", "1 Ni at 2.21 (2.13)", "1 Si at 2.36 (2.29)", "1 Si at 2.53 (2.22)"], "largest move of a host atom, Å": 0.31, "distance from the site's middle, Å": 0.61, "swelling of the crystal at a fixed number of sites, Å³, from the stress": 11.5, "Bader charge, e": -1.46, "host atoms' median Bader charges, e": {"Ni": -0.52, "Si": 0.53}}, "search": {"starts": 2, "of which ended in this form": 2}}, {"defect": "S on the Si site", "the added resistivity in the dilute limit, in µΩ·cm per at.%, as a mean over directions": {"r²SCAN": 15.7, "PBEsol": 15.1, "RPBE": 15.8, "LAK": 16.3}, "the methods' range, as % of their mean": 8, "that resistivity along each axis, in r²SCAN": {"a": 14.0, "b": 15.0, "c": 18.0}, "that resistivity from the small cell, in r²SCAN": {"relaxed": 15.8, "with the host's atoms left on their sites": 16.9}, "the relaxed defect, in r²SCAN": {"nearest atoms' distances from it, Å (and those of their sites in the perfect crystal)": ["1 Ni at 2.19 (2.18)", "1 Ni at 2.33 (2.34)", "2 Ni at 2.33 (2.36)", "2 Ni at 2.36 (2.36)"], "largest move of a host atom, Å": 0.08, "distance from the site's middle, Å": 0.08, "swelling of the crystal at a fixed number of sites, Å³, from the stress": 2.2, "Bader charge, e": -0.65, "host atoms' median Bader charges, e": {"Ni": -0.52, "Si": 0.52}}, "search": {"starts": 2, "of which ended in this form": 2}}], "where it sits": {"about": "Each place's energy over the lowest one's, in eV, with any host atom that it replaces returned to the crystal. Vibrations are left out, and this doesn't say how much dissolves. The energies depend on the host's chemical potentials, and are given at the two outer bounds, where one of its own point defects costs nothing. A compound that forms a second phase first can stop an eV or more short of either. A functional is left out if those defects lack it, or if in it they would form by themselves. A place that is lowest at both bounds is lowest at any composition, and otherwise these don't settle it.", "at the bound that is rich in Ni": {"begun between the sites, with a host atom displaced": {"r²SCAN": 3.54, "PBEsol": 3.4, "RPBE": 3.09}, "on the Ni site": {"r²SCAN": 3.73, "PBEsol": 3.62, "RPBE": 3.23}, "on the Si site": {"r²SCAN": 0.0, "PBEsol": 0.0, "RPBE": 0.0}}, "at the bound that is rich in Si": {"begun between the sites, with a host atom displaced": {"r²SCAN": 1.91, "PBEsol": 1.84, "RPBE": 1.73}, "on the Ni site": {"r²SCAN": 0.0, "PBEsol": 0.0, "RPBE": 0.0}, "on the Si site": {"r²SCAN": 0.48, "PBEsol": 0.5, "RPBE": 0.52}}, "halfway between those": {"begun between the sites, with a host atom displaced": {"r²SCAN": 2.48, "PBEsol": 2.36, "RPBE": 2.15}, "on the Ni site": {"r²SCAN": 1.62, "PBEsol": 1.56, "RPBE": 1.36}, "on the Si site": {"r²SCAN": 0.0, "PBEsol": 0.0, "RPBE": 0.0}}}, "series": ["The resistivity of S between the sites in conductors for wiring", "The resistivity of foreign atoms between the sites of NiSi", "The resistivity of S in place of an atom in conductors for wiring", "The resistivity of foreign atoms on the Ni site of NiSi", "The resistivity of foreign atoms on the Si site of NiSi"], "structures, in r²SCAN": {"crystal": {"primitive vectors, Å": [[0.0, -3.3428, 0.0], [-5.1118, 0.0, 0.0], [0.0, 0.0, -5.5733]], "atoms, Å": ["Ni -5.0729 -2.5071 -1.7332", "Ni -2.5949 -0.8357 -4.5198", "Ni -0.039 -0.8357 -3.8401", "Ni -2.517 -2.5071 -1.0535", "Si -4.1978 -2.5071 -5.1098", "Si -3.47 -0.8357 -2.3232", "Si -0.914 -0.8357 -0.4635", "Si -1.6419 -2.5071 -3.2501"], "supercell, in primitive vectors": [[-3, 2, 0], [-3, -2, 0], [3, 0, 2]]}, "S begun between the sites, with a host atom displaced": {"place in the crystal, Å": [-2.307, -0.836, -3.949], "nearest atoms, from there": ["S 0 0 0", "Ni -1.323 0 -1.765", "Si 0.688 1.935 0.847", "Si 0.688 -1.935 0.847", "Ni 2.259 0 0.086", "Si -1.335 0 1.956", "Si 1.262 0 -2.22", "Ni -2.902 0 0.176", "Si -1.911 2 -1.2", "Si -1.911 -2 -1.2", "Ni -0.163 1.852 -2.792", "Ni -0.163 -1.852 -2.792", "Ni -0.211 1.73 2.955", "Ni -0.211 -1.73 2.955", "Ni -0.263 -3.424 -0.563", "Ni -0.263 3.424 -0.563", "Ni 2.369 1.675 2.253", "Ni 2.369 -1.675 2.253", "Si 1.387 0 3.496", "Si 3.189 1.662 -1.178", "Si 3.189 -1.662 -1.178", "Si -1.198 -3.388 1.646", "Si -1.198 3.388 1.646", "Ni -2.781 1.73 2.226", "Ni -2.781 -1.73 2.226", "Ni 2.299 -3.359 0.099", "Ni 2.299 3.359 0.099"]}, "S on the Ni site": {"place in the crystal, Å": [-5.073, -2.507, -1.733], "nearest atoms, from there": ["S -0.447 0 0.413", "Si -1.518 0 -1.686", "Si 1.636 -1.735 -0.631", "Si 1.636 1.735 -0.631", "Si -1.001 1.879 1.419", "Si -1.001 -1.879 1.419", "Ni 2.551 0 0.676", "Si 1.039 0 2.464", "Ni -2.644 0 0.686", "Ni -0.064 1.796 -2.188", "Ni -0.064 -1.796 -2.188", "Ni 0.011 -3.341 0.003", "Ni 0.011 3.341 0.003", "Si 0.839 0 -3.322", "Si 3.387 0 -1.502", "Ni -0.08 -1.702 3.503", "Ni -0.08 1.702 3.503", "Si -3.504 1.666 -0.611", "Si -3.504 -1.666 -0.611", "Si -1.678 3.356 -1.514", "Si -1.678 -3.356 -1.514", "Ni 2.468 -1.674 -2.805", "Ni 2.468 1.674 -2.805", "Si 0.905 3.36 2.198", "Si 0.905 -3.36 2.198", "Ni 2.504 1.715 2.782", "Ni 2.504 -1.715 2.782"]}, "S on the Si site": {"place in the crystal, Å": [-4.198, -2.507, -5.11], "nearest atoms, from there": ["S 0.064 0 -0.049", "Ni 1.671 0 -1.544", "Ni -0.96 1.638 1.255", "Ni -0.96 -1.638 1.255", "Ni -0.889 0 -2.171", "Ni 1.594 -1.67 0.602", "Ni 1.594 1.67 0.602", "Si -1.887 -1.714 -0.959", "Si -1.887 1.714 -0.959", "Si 2.567 0 1.892", "Si -2.585 0 1.894", "Si 0.719 -1.665 2.806", "Si 0.719 1.665 2.806", "Si -0.012 -3.35 0.008", "Si -0.012 3.35 0.008", "Si 0.739 1.684 -2.826", "Si 0.739 -1.684 -2.826", "Ni -0.881 0 3.386", "Ni -3.424 0 -1.507", "Si 3.292 1.677 -0.923", "Si 3.292 -1.677 -0.923", "Ni -3.511 1.663 0.594", "Ni -3.511 -1.663 0.594", "Ni 1.675 3.333 -1.515", "Ni 1.675 -3.333 -1.515", "Ni -0.874 3.336 -2.198", "Ni -0.874 -3.336 -2.198"]}}, "run_times": ["r²SCAN relaxation of the perfect crystal in our DFT code (8 atoms): 19 s on 8 vCPUs (AMD EPYC).", "r²SCAN relaxations from several starts, without symmetry, in our DFT code, 5 runs (64 to 65 atoms): 430 to 1,290 s each on 16 vCPUs (AMD EPYC, Intel Xeon).", "r²SCAN relaxation in our DFT code, 5 runs (192 to 193 atoms): 444 to 795 s each on 16 vCPUs (AMD EPYC, Intel Xeon, Intel Xeon 6975P-C).", "r²SCAN search for lower electronic states in our DFT code, 3 runs (64 to 65 atoms): 330 to 540 s each on 16 vCPUs (AMD EPYC, Intel Xeon 6975P-C).", "PBEsol stresses of the perfect crystal, for its volume, in our DFT code (8 atoms): 35 s on 8 vCPUs (AMD EPYC).", "PBEsol search for lower electronic states in our DFT code, 3 runs (64 to 65 atoms): 132 to 211 s each on 16 vCPUs (AMD EPYC, Intel Xeon).", "RPBE stresses of the perfect crystal, for its volume, in our DFT code (8 atoms): 35 s on 8 vCPUs (AMD EPYC).", "RPBE search for lower electronic states in our DFT code, 3 runs (64 to 65 atoms): 118 to 286 s each on 16 vCPUs (AMD EPYC, Intel Xeon).", "r²SCAN residual resistivity in our DFT code, 8 runs (64 to 193 atoms): 96 to 1,472 s each on 16 vCPUs (AMD EPYC, Intel Xeon, Intel Xeon 6975P-C).", "PBEsol residual resistivity in our DFT code, 3 runs (192 to 193 atoms): 433 to 773 s each on 16 vCPUs (Intel Xeon 6975P-C, Intel Xeon Platinum 8259CL).", "RPBE residual resistivity in our DFT code, 3 runs (192 to 193 atoms): 390 to 485 s each on 16 vCPUs (Intel Xeon, Intel Xeon 6975P-C).", "LAK stresses of the perfect crystal, for its volume, in our DFT code (8 atoms): 39 s on 8 vCPUs (AMD EPYC).", "LAK residual resistivity in our DFT code, 3 runs (192 to 193 atoms): 480 to 780 s each on 16 vCPUs (Intel Xeon, Intel Xeon Platinum 8488C).", "r²SCAN single point on the perfect supercell in our DFT code, 2 runs (64 to 192 atoms): 13 to 29 s each on 16 vCPUs (AMD EPYC).", "PBEsol single point on the perfect supercell in our DFT code (192 atoms): 24 s on 16 vCPUs (AMD EPYC).", "RPBE single point on the perfect supercell in our DFT code (192 atoms): 25 s on 16 vCPUs (AMD EPYC).", "r²SCAN stresses of the perfect crystal, for its volume, in our DFT code (8 atoms): 59 s on 8 vCPUs (AMD EPYC)."]}